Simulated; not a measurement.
{"formula": "BiCrHfO6", "space_group": "P4_2nm", "property": "altermagnetism and spin splitting", "method": {"name": "r²SCAN+U (U = 1 eV on Cr)", "program": "dft", "known_error": "Its classing of a given order agreed with a second analysis for all 137 antiferromagnets in our tests, so it is as sure as the calculated order and structure."}, "notes": ["The values leave out spin–orbit coupling.", "The remaining notes are on the crystal's structure and ground state.", "In our tests on oxides, the gap in r²SCAN with a U missed measured ones by 0.5 eV on average, and was about as often too wide as too narrow.", "r²SCAN+U can choose the wrong magnetic order, or give one to a crystal that really has none."], "structure": {"cell": {"a": 4.774, "c": 9.553}, "sites": [["Bi", "2a", 0, 0, 0], ["Cr", "2a", 0, 0, 0.3336], ["Hf", "2a", 0, 0, 0.6656], ["O", "4c", 0.1884, 0.1884, 0.4962], ["O", "4c", 0.1912, 0.1912, 0.1749], ["O", "4c", 0.203, 0.203, 0.8315]], "relaxed_in": "r²SCAN+U (U = 1 eV on Cr)", "starting_structure": "a calculated one from the Alexandria database"}, "values": {"is_altermagnet": false, "largest_spin_moment_within_a_sphere_μB": 2.41, "best_other_order_less_best_altermagnet_meV_per_magnetic_atom": -0.6}, "ground_state": {"method": "r²SCAN+U", "program": "dft", "energy_above_hull_meV_per_atom": 115, "magnetic_order": "antiferromagnetic"}, "notes_on_the_results": {"notes": ["In the calculated order, spins are opposed in all of the Cr–Cr pairs at 4.77 Å and in half at 5.85 Å. The real crystal's pattern can be another.", "It isn't an altermagnet, since a translation takes one spin's atoms to the other's, which makes the two spins' bands the same at every k-point. Of the orders that were searched, the best altermagnet lies 0.6 meV per Cr higher."]}}